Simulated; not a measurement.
{"formula": "TmVO3", "space_group": "Pnma", "property": "lattice thermal conductivity", "of": {"temperature_K": 600}, "method": {"name": "the phonons' Boltzmann equation with three-phonon, four-phonon and isotope scattering but none by spins, and wave-like tunnelling between branches, on forces from r²SCAN+U", "program": "Our DFT code, phono3py 4.13 and FourPhonon 1.3, with our own scripts for the force constants", "known_error": "In our test of r²SCAN near 300 K on 7 crystals with such strongly damped phonons, it was typically a factor of 1.4 from the measured value, and mostly too low. None of those was a metal or a magnet, or held hydrogen."}, "notes": ["The crystal is taken as perfectly ordered, and any mixing of its elements on one kind of site, as in a solid solution, would usually lower the conductivity, and greatly if their masses differ widely.", "The conductivity is a mean over directions, for the perfect lattice as it is at 0 K, whether or not that survives to this temperature.", "The force constants were fitted to the forces in 70 randomly displaced supercells, with Born charges found by perturbation theory in our DFT code with PBEsol+U, on the crystal as relaxed in that, with a U of 2.4 eV on V.", "The forces are those of the antiferromagnetic state that was calculated, at 0 K. Heat that the spins carry is left out, and so is their scattering of phonons. That scattering would lower the lattice's part, above all where the spins are disordered. In our test at 300 K, MnF₂, MnO and MnTe, and NiO and Fe₂O₃ with a U, came out at 0.7 to 1.4 times their measured conductivities, but Cr₂O₃ at 3.4 times.", "The strongest bonds set the cubic forces' share, which says little of a loosely held atom.", "The carriers' medians are weighted by the heat that each mode carries, and that of the free path needn't be the product of the other two. These medians follow whichever modes still carry the heat, so more scattering can raise them.", "Branches are counted from the lowest at each wavevector.", "The phonons' mesh has 315 wavevectors, and a listed mode's share of the heat is that of all its equivalent wavevectors together. The modes nearest Γ also stand for the longer waves that the mesh misses, so their shares, and those of the lowest frequencies, depend on the mesh.", "Tunnelling between branches is in the conductivity, and is left out of the shares of the heat and of the medians.", "The 4f levels of Tm, which scatter phonons and hold heat in a real crystal, are left out.", "An element's sites are numbered in the order in which the structure lists them.", "The heat capacity and the diffusivity too are the vibrations' alone.", "Wavevectors q are in the reciprocal axes of the conventional cell.", "Our tests of these vibrations against measurement had no crystal with a partly filled 4f shell in the core.", "The remaining notes are on the crystal's structure and ground state.", "Tm is calculated as trivalent, with its 4f electrons held in the core, so their moment and levels are left out. Its PAW file is pslibrary's, regenerated with an added f projector that was set by agreement with VASP.", "Tm's empty 4f level may really lie below the conduction band, and narrow the gap.", "In our tests on oxides, the gap in r²SCAN with a U missed measured ones by 0.5 eV on average, and was about as often too wide as too narrow.", "r²SCAN+U can choose the wrong magnetic order, or give one to a crystal that really has none."], "caution": "Some of these results are doubtful; see the notes after them.", "values": {"conductivity_W_per_m_K": 3.1, "conductivity_by_axis_W_per_m_K": {"a": 3.3, "b": 2.9, "c": 3.1}, "isotopically_pure_conductivity_W_per_m_K": 3.1, "conductivity_in_100_nm_grains_W_per_m_K": 2.5, "conductivity_by_axis_within_one_100_nm_grain_W_per_m_K": {"a": 2.6, "b": 2.5, "c": 2.5}, "frequency_below_which_heat_is_carried_in_100_nm_grains_cm-1": {"50%": 70, "90%": 360}, "percent_of_heat_by_the_lowest_three_branches_in_100_nm_grains": 58, "lattice_thermal_diffusivity_mm2_per_s": 0.88, "isochoric_heat_capacity_MJ_per_m3_K": 3.55, "heat_carriers": {"median_free_path_nm": 20, "median_speed_km_per_s": 2.8, "median_lifetime_ps": 5.8, "percent_of_heat_capacity_that_carries_half_the_heat": 0.45}, "frequency_below_which_heat_is_carried_cm-1": {"50%": 62, "90%": 308}, "percent_of_heat_by_frequency_cm-1": {"0 to 50": 33, "50 to 100": 39, "100 to 150": 5, "150 to 200": 2, "200 to 250": 5, "250 to 300": 5, "300 to 350": 3, "350 to 400": 2, "400 to 450": 2, "over 450": 4}, "percent_of_heat_by_branch": {"1": 20, "2": 23, "3": 24, "4": 4, "5": 1, "6": 0, "7 to 60": 27}, "modes_that_carry_the_most_heat": [{"branch": 3, "at": "q = (1/7, 0, 0)", "equivalent_wavevectors": 2, "frequency_cm-1": 57, "speed_km_per_s": 6.3, "lifetime_ps": 17, "percent_of_heat": 6.5}, {"branch": 3, "at": "q = (0, 0, 1/9)", "equivalent_wavevectors": 2, "frequency_cm-1": 44, "speed_km_per_s": 5.9, "lifetime_ps": 24, "percent_of_heat": 6.1}, {"branch": 1, "at": "q = (1/7, 0, 1/9)", "equivalent_wavevectors": 4, "frequency_cm-1": 35, "speed_km_per_s": 3.0, "lifetime_ps": 25, "percent_of_heat": 3.5}, {"branch": 3, "at": "q = (0, 1/5, 1/9)", "equivalent_wavevectors": 4, "frequency_cm-1": 65, "speed_km_per_s": 4.9, "lifetime_ps": 8.9, "percent_of_heat": 3.3}, {"branch": 3, "at": "q = (1/7, 0, 1/9)", "equivalent_wavevectors": 4, "frequency_cm-1": 69, "speed_km_per_s": 5.5, "lifetime_ps": 5.6, "percent_of_heat": 2.6}, {"branch": 2, "at": "q = (1/7, 0, 0)", "equivalent_wavevectors": 2, "frequency_cm-1": 30, "speed_km_per_s": 3.4, "lifetime_ps": 23, "percent_of_heat": 2.6}, {"branch": 1, "at": "q = (0, 1/5, 0)", "equivalent_wavevectors": 2, "frequency_cm-1": 28, "speed_km_per_s": 3.0, "lifetime_ps": 28, "percent_of_heat": 2.5}, {"branch": 3, "at": "q = (1/7, 1/5, 0)", "equivalent_wavevectors": 4, "frequency_cm-1": 77, "speed_km_per_s": 5.0, "lifetime_ps": 5.8, "percent_of_heat": 2.3}], "heat_capacity_weighted_anharmonic_linewidth_percent_of_frequency": 4.4, "cubic_forces_at_classical_thermal_displacements_percent_of_harmonic": 21, "four_phonon_percent_of_heat_carrying_phonons_scattering": 13, "tunnelling_percent_of_conductivity": 21}, "structure": {"cell": {"a": 5.566, "b": 7.488, "c": 5.223}, "sites": [["Tm", "4c", 0.0742, 0.25, 0.4745], ["V", "4a", 0, 0, 0], ["O", "4c", 0.4556, 0.25, 0.6237], ["O", "8d", 0.1991, 0.5622, 0.6826]], "relaxed_in": "r²SCAN+U (U = 1 eV on V)", "starting_structure": "a calculated one from the Materials Project"}, "ground_state": {"method": "r²SCAN+U", "program": "our DFT code", "energy_above_hull_meV_per_atom": 0, "magnetic_order_without_4f_moments": "antiferromagnetic"}, "notes_on_the_results": {"notes": ["The conductivity would be 13% higher without four-phonon scattering, and unchanged in the relaxation-time approximation.", "Our own correction for the longest sound waves, which phono3py's mesh samples poorly, gives 14% of the conductivity.", "The grains' walls are taken to scatter every phonon. The conductivity in grains includes 0.65 W/(m K) of tunnelling, which was calculated again with the walls' scattering added to the modes' widths. The values by axis within one grain include tunnelling.", "Tunnelling isn't calculated again for the mean values without four-phonon scattering and with one isotope of each element, but is held at 0.65 W/(m K).", "By the fitted force constants, the lowest optical mode at Γ is 75 cm⁻¹, moving the atoms mostly along b, with 82% of its kinetic energy on Tm and 12% on O (12% on O2); and the lowest mode of the waves that double the cell, at q = (0, 1/2, 0), is 64 cm⁻¹, moving the atoms mostly along c, with 72% of its kinetic energy on Tm, 15% on O (10% on O2) and 13% on V. A mode can be low because its atoms are heavy, so these shares needn't show which atom is held most loosely.", "At 600 K its phonons are strongly damped. Heat then also shifts their frequencies, which is left out, and can change the value by a third or more.", "A separate calculation of its harmonic spectrum, by frozen waves, found no imaginary mode at its own wavevectors."]}, "run_times": {"this_property": ["Drawing of randomly displaced supercells: 2 s on 4 vCPUs (AMD EPYC).", "Our DFT code, r²SCAN+U single point, 74 runs (spin-polarised): from 42 s (60 atoms, 12 k-points) to 8.0 min (100 atoms, 12 k-points) on 16 vCPUs (AMD EPYC), summing to 3.1 h.", "Our DFT code, PBEsol+U single point, 4 runs (20 atoms, spin-polarised): from 13 s (24 k-points, light settings) to 34 s (54 k-points) on 4 vCPUs (AMD EPYC), summing to 97 s.", "Our DFT code, PBEsol+U single point (20 atoms, 200 k-points, spin-polarised): 26 s on 16 vCPUs (AMD EPYC).", "Our DFT code, PBEsol+U search for the lowest filling of the orbitals, 2 runs (20 atoms, 18 k-points, spin-polarised, light settings): 14 to 90 s each on 4 vCPUs (AMD EPYC).", "Our DFT code, PBEsol+U relaxation (20 atoms, 54 k-points, spin-polarised, 7 steps): 58 s on 16 vCPUs (AMD EPYC).", "Our DFT code, PBEsol+U single point with band energies, 3 runs (20 atoms, 200 k-points, spin-polarised): from 28 s (bands at 42 k-points) to 37 s (bands at 101 k-points) on 16 vCPUs (AMD EPYC), summing to 93 s.", "Our DFT code, PBEsol+U DFPT permittivity and Born charges with their ground state (20 atoms, 96 k-points, 384-point k-mesh for the field's response in a reduced basis, spin-polarised): 6.4 min on 16 vCPUs (AMD EPYC).", "phono3py and FourPhonon, phonon Boltzmann transport with three-phonon scattering and randomly sampled four-phonon processes, after a fit of force constants to given forces (20 atoms, 315 three-phonon q-points): 4.8 min on 16 vCPUs (AMD EPYC).", "Together these used 54 vCPU-hours."]}}